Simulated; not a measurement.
{"formula": "MnSbTe3", "space_group": "Pnma", "property": "electric field gradients and quadrupole couplings", "method": {"name": "r²SCAN+rVV10", "program": "dft", "known_error": "In our tests on 74 crystals, none a known magnet or with a U, 83 quadrupole couplings lay typically 10% from the measured ones, but small ones can be far off, and in four salts with nearly degenerate d orbitals Fe's Mössbauer splittings were mostly 1.6 to 3 times too large."}, "notes": ["The gradients are for atoms at rest. Vzz is the tensor's principal value of largest size. A coupling is the size of eQVzz/h, for the isotope's tabulated quadrupole moment Q (Stone, IAEA, INDC(NDS)-0833, 2021). A site's number counts its element's sites in the structure's order.", "Spin–orbit coupling is left out, which can move the gradients at and beside Sb and Te. In our tests it moved some heavy elements' by next to nothing, and Bi's in Bi₂Se₃ by over half.", "The gradients are those of the magnetic state, whose order, uneven filling of the orbitals or slight distortion can give a site a gradient or an asymmetry that the structure's symmetry forbids. Where it makes a site's atoms differ, the largest is given. An NQR line leaves out the hyperfine field of that order, which would split it.", "The remaining notes are on the crystal's structure and ground state.", "r²SCAN+rVV10 can give a metal moments that are too large, or that the real one lacks, and can choose the wrong order."], "caution": "Some of these results are doubtful; see the notes after them.", "values": {"sites": {"Mn": {"Vzz_1e21_V_per_m2": -1.27, "asymmetry": 0.62, "isotope": "55Mn", "quadrupole_coupling_size_MHz": 10.1, "highest_NQR_line_MHz": 2.85}, "Sb": {"Vzz_1e21_V_per_m2": -11.4, "asymmetry": 0.4, "Vzz_axis": "at 33° to its shortest bond (to Te)", "isotope": "121Sb", "quadrupole_coupling_size_MHz": 149, "highest_NQR_line_MHz": 43.5}, "Te1": {"Vzz_1e21_V_per_m2": 22.4, "asymmetry": 0.43}, "Te2": {"Vzz_1e21_V_per_m2": -24.2, "asymmetry": 0.08}, "Te3": {"Vzz_1e21_V_per_m2": -8.27, "asymmetry": 0.17}}}, "structure": {"cell": {"a": 10.054, "b": 4.141, "c": 14.185}, "sites": [["Mn", "4c", 0.1572, 0.25, 0.0411], ["Sb", "4c", 0.0273, 0.25, 0.6478], ["Te", "4c", 0.1679, 0.25, 0.4706], ["Te", "4c", 0.2889, 0.25, 0.2115], ["Te", "4c", 0.4967, 0.25, 0.6126]], "relaxed_in": "r²SCAN+rVV10", "starting_structure": "a guess, made by putting other elements into a known structure and scaling its cell"}, "ground_state": {"method": "r²SCAN+rVV10", "program": "dft", "energy_above_hull_meV_per_atom": 25, "magnetic_order": "ferromagnetic"}, "notes_on_the_results": {"notes": ["By Löwdin's projections, Sb's p orbital along the axis of Vzz holds 1.00 electrons, and the two across it 0.89 each on average. These counts move charge from anions to cations, so they compare only between sites with like neighbours, and to about 0.03 electron. In our tests an imbalance of under 0.2 electron followed the gradient poorly.", "At Mn, Te1, Te2 and Te3, a coarser mesh of k-points may change the gradient by up to a quarter, or by 0.04 × 10²¹ V/m² where it is small."]}, "run_times": {"this_property": ["r²SCAN+rVV10 single point with electric field gradients, 2 runs (20 atoms, spin-polarised): 2.1 min (168 k-points) and 3.0 min (330 k-points) on 16 vCPUs (AMD EPYC).", "r²SCAN+rVV10 single point (20 atoms, 168 k-points, spin-polarised): 2.4 min on 16 vCPUs (AMD EPYC).", "Together these used 2.0 vCPU-hours."]}}